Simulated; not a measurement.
{"formula": "La3Ni7Ge4", "space_group": "C2/m", "property": "optical response and colour of a metal", "method": {"name": "r²SCAN", "program": "dft", "known_error": "In our tests on 21 metals, its reflectance near 633 nm missed the measured one by 4 percentage points in the median, but by 19 to 28 in copper, TiN and AuAl₂, and in an earlier test by 38 in VN."}, "notes": ["The spectrum is that of independent particles, without local fields or spin–orbit coupling. The free electrons' damping isn't calculated, but taken as 0.1 eV. The transitions between bands are smeared by 0.1 eV, and their lifetimes, which would smooth peaks and dips, are left out.", "A reflectance is a flat surface's at normal incidence, and the colour is that of its mirror reflection in daylight. They and ε are means over polarisations. The film is free-standing and has that mean ε, and the sunlight is AM1.5G. The sphere is far smaller than the wavelength, and a value for a range is a mean over photon energy.", "r²SCAN misplaces the f levels of La, so the transitions from or to them are unreliable.", "The lowest plasmon is taken as the first energy at which ε₁ rises through zero with an ε₂ under 2, or under 5 if that zero is sharp. The strongest peak of energy loss can lie far higher. Over 8 eV ε₁ often grazes zero, so the plasmon can be many eV wide, and another zero could have counted. Its energy hasn't been tested against measurement."], "caution": "The crystal's structure or ground state is in some doubt; see the notes after the results.", "structure": {"cell": {"a": 14.661, "b": 4.026, "c": 9.322, "beta": 121.35}, "sites": [["La", "2a", 0, 0, 0], ["La", "4i", 0.3084, 0, 0.3359], ["Ni", "2c", 0, 0, 0.5], ["Ni", "4i", 0.1224, 0, 0.8358], ["Ni", "4i", 0.3577, 0, 0.7595], ["Ni", "4i", 0.5101, 0, 0.7149], ["Ge", "4i", 0.0985, 0, 0.3698], ["Ge", "4i", 0.3223, 0, 0.9915]], "relaxed_in": "r²SCAN", "starting_structure": "a calculated one from the Alexandria database"}, "values": {"unscreened_plasma_energy_of_free_electrons_eV": 2.77, "least_unscreened_plasma_energy_over_polarisations_eV": 2.14, "polarisation_of_plasmon_and_onset": "in the direction in which the crystal conducts best", "lowest_plasmon_eV": 14.36, "interband_onset_eV": null, "reflectance_percent": {"450 nm": 48, "550 nm": 53, "633 nm": 57, "650 nm": 57}, "permittivity_at_633_nm": {"ε1": -2.5, "ε2": 21}, "interband_ε2": {"0.5 eV": 61, "0.75 eV": 39, "1 eV": 35, "1.25 eV": 30, "1.5 eV": 28, "2 eV": 20, "3 eV": 12, "5 eV": 9.0}, "plasmonic_quality_−ε1/ε2_at_633_nm": 0.12, "colour_CIELAB": {"L*": 78, "a*": 1, "b*": 5, "C*": 6}, "sunlight_absorbed_by_an_opaque_piece_percent": 43, "daylight_through_a_10_nm_film_percent": 26, "width_of_hyperbolic_range_eV": 0.0, "absorption_of_a_small_sphere_in_water_um2_per_um3": {"400 to 700 nm": 17, "700 to 1350 nm": 4.9}, "mean_interband_ε2_from_800_to_2500_nm": 36}, "ground_state": {"method": "r²SCAN", "program": "dft", "energy_above_hull_meV_per_atom": 88, "magnetic_order": "none"}, "notes_on_the_results": {"notes": ["The free electrons' plasma energy is 2.77 eV (3.5 along b, 2.5 nearly perpendicular to the bc plane and 2.1 at 7° from c). The plasmon is given for light polarised in the direction in which the crystal conducts best. That polarisation's ε₁ first rises through zero at 1.45 eV, but with an ε₂ of 22 that is too damped to count as a plasmon. The lowest zero that is sharp, or has little loss, is the plasmon at 14.36 eV.", "For light polarised in the direction in which the crystal conducts best, the ε₂ of the transitions between bands is already over 1 at 0.3 eV, the lowest energy that is looked at, so no onset is given. A clear window, in which it stays under 1 just above the plasmon, is looked for only where the plasmon lies under 5 eV.", "At 633 nm, by axis, ε is −7.4 + 20i nearly perpendicular to the bc plane, −0.34 + 20i along b and 0.23 + 22i at 5° from c. Depending on the polarisation, the reflectance runs from 54 to 62%, a contrast of 8 points.", "The absorption of a small sphere of it in water has no strong, clear peak between 0.5 and 5 eV, but rises to 54 μm² per μm³ by 5 eV. The sphere's plasmon needs ε₁ near −3.5 and a small ε₂.", "From 2.42 eV to 4.77 eV, ε₁ is negative for one polarisation and positive for another, and that is the widest of several such stretches. But to count as hyperbolic it has to be larger in size than ε₂ in both, and no such range is 0.05 eV wide. Within that stretch it comes nearest at 2.72 eV, where ε is −1.4 + 14i at 19° from a and 1.3 + 13i at 13° from c.", "The remaining notes are on the crystal's structure and ground state.", "The crystal's relaxation moved far from the starting structure."]}, "run_times": {"this_property": ["r²SCAN single point with independent-particle optics (14 atoms, 288 k-points, 250 bands, k·p interpolation between the k-points): 1.9 min on 16 vCPUs (Intel Xeon)."]}}